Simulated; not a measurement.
{"formula": "Rb2ScSi4O10F", "space_group": "I4/m", "property": "phonon spectrum", "method": {"name": "harmonic phonons by finite displacements in r²SCAN", "program": "The DFT code for the forces and phonopy 4.13 for the interpolation, with our own scripts for the force constants and sums", "known_error": "In our tests of r²SCAN on insulators without moments, the highest optical frequency at Γ, without any longitudinal shift, was typically 1.3% from the measured one (91 crystals) and the entropy at 298 K 1.2% (62), with nine in ten within about 6 and 4%, but one soft polar mode was 30% too low."}, "notes": ["The force constants are from frozen waves at 4 distinct wavevectors, on a superlattice that is at least 16 Å across.", "The LO–TO splitting is from Born charges and ε∞ found by perturbation theory with r²SCAN.", "The optical frequencies at Γ are without the shift of the longitudinal modes.", "The sums over the modes are given whether or not the crystal survives to each temperature, and leave out anharmonicity and thermal expansion.", "An instability between the calculated wavevectors could be missed, as could a weak one to a uniform strain.", "The Debye temperature is that of a Debye spectrum with the same mean frequency, and can lie far from the usual one, which rests on the sound waves.", "The dispersion's lines are in the reciprocal axes of the conventional cell, and run from Γ up to the wave that doubles the primitive cell. A point with * is interpolated, which is least sure for the lowest branches, and can make a real mode imaginary. At ζ = 0 the longitudinal modes have their shift for that direction. Only the lowest and the highest modes are listed, and … stands for the rest.", "Wavevectors q are in the reciprocal axes of the conventional cell. After ≡ comes the shortest equivalent one.", "The remaining notes are on the crystal's structure and ground state.", "The gap in r²SCAN is typically 20 to 30% too narrow, by our tests."], "structure": {"cell": {"a": 11.3, "c": 8.328}, "sites": [["Rb", "8h", 0.1866, 0.191, 0], ["Sc", "4e", 0, 0, 0.2572], ["Si", "16i", 0.009, 0.6863, 0.3097], ["O", "8h", 0.1794, 0.4582, 0], ["O", "16i", 0.0006, 0.8164, 0.2415], ["O", "16i", 0.1156, 0.3849, 0.284], ["F", "2a", 0, 0, 0], ["F", "2b", 0, 0, 0.5]], "relaxed_in": "r²SCAN", "starting_structure": "a measured one from the Crystallography Open Database"}, "values": {"has_imaginary_modes": false, "highest_frequency_cm-1": 1181, "optical_frequencies_at_gamma_cm-1": [71, 74, 74, 76, 83, 88, 88, 89, 89, 92, 95, 95, 101, 108, 108, 110, 121, 123, 123, 126, 126, 154, 164, 164, 183, 183, 183, 198, 198, 203, 208, 233, 233, 237, 237, 257, 268, 286, 286, 289, 290, 290, 297, 300, 320, 320, 320, 320, 333, 339, 350, 352, 360, 360, 376, 377, 403, 409, 409, 411, 415, 430, 430, 438, 461, 472, 481, 490, 490, 493, 493, 498, 513, 561, 561, 608, 608, 657, 657, 690, 738, 747, 757, 757, 791, 1011, 1011, 1014, 1015, 1017, 1027, 1028, 1028, 1034, 1034, 1040, 1050, 1102, 1104, 1104, 1123, 1125, 1125, 1142, 1143], "highest_longitudinal_frequency_at_gamma_cm-1": 1181, "frequencies_at_zone_boundary_cm-1": {"q = (1/2, 0, 1/2)": [53, 66, 68, 69, 74, 78, 79, 80, 80, 86, 88, 89, 90, 92, 101, 104, 108, 110, 113, 124, 134, 135, 138, 141, 146, 159, 160, 165, 171, 176, 186, 199, 210, 223, 225, 241, 245, 248, 259, 265, 269, 276, 277, 291, 291, 295, 309, 317, 323, 327, 329, 337, 344, 350, 356, 356, 371, 372, 386, 392, 397, 414, 421, 428, 432, 438, 440, 456, 466, 475, 477, 494, 508, 509, 518, 521, 566, 572, 600, 605, 674, 679, 710, 713, 745, 746, 767, 768, 1012, 1013, 1014, 1016, 1019, 1021, 1029, 1031, 1032, 1034, 1078, 1096, 1102, 1105, 1110, 1114, 1123, 1132, 1139, 1175], "q = (0, 0, 1) ≡ (1, 0, 0)": [61, 61, 72, 74, 74, 74, 77, 77, 81, 81, 84, 87, 94, 94, 95, 95, 97, 97, 106, 109, 113, 113, 126, 132, 140, 172, 172, 176, 179, 179, 195, 195, 207, 233, 233, 243, 258, 258, 262, 262, 263, 263, 285, 289, 290, 290, 316, 317, 317, 326, 326, 332, 345, 347, 352, 361, 361, 367, 388, 392, 407, 410, 411, 411, 422, 422, 462, 463, 471, 483, 488, 488, 499, 511, 522, 522, 551, 570, 610, 610, 655, 655, 702, 736, 756, 760, 760, 769, 1000, 1011, 1011, 1014, 1016, 1017, 1028, 1028, 1033, 1033, 1098, 1102, 1103, 1108, 1121, 1121, 1122, 1122, 1130, 1164], "q = (1/2, 1/2, 0)": [62, 66, 66, 69, 71, 76, 81, 84, 85, 90, 90, 92, 96, 98, 99, 112, 113, 116, 120, 123, 127, 130, 130, 132, 147, 148, 154, 166, 183, 189, 202, 205, 210, 210, 221, 225, 228, 231, 232, 246, 263, 287, 289, 292, 296, 299, 316, 318, 325, 330, 332, 340, 344, 350, 367, 370, 375, 379, 392, 398, 405, 410, 417, 424, 427, 428, 457, 463, 467, 469, 470, 482, 496, 502, 504, 512, 568, 572, 600, 623, 653, 662, 696, 737, 750, 752, 767, 785, 1002, 1010, 1014, 1015, 1016, 1017, 1028, 1029, 1032, 1042, 1080, 1101, 1108, 1113, 1114, 1115, 1119, 1127, 1140, 1172]}, "dispersion_cm-1": {"(ζ, 0, 0)": {"ζ = 0": [0, 0, 0, 71, 74, 75, 76, 83, 88, 88, 89, 89, 92, 95, 97, 101, 108, 110, "…", 1123, 1125, 1125, 1142, 1143, 1167], "ζ = 1/2*": [42, 50, 65, 72, 74, 79, 83, 84, 85, 87, 88, 92, 94, 96, 97, "…", 1124, 1126, 1127, 1138, 1168], "ζ = 1": [61, 61, 72, 74, 74, 75, 77, 77, 81, 81, 84, 87, 94, 94, 95, 95, 97, 97, 106, 109, "…", 1108, 1121, 1121, 1122, 1122, 1130, 1164]}, "(ζ, ζ, 0)": {"ζ = 0": [0, 0, 0, 71, 74, 75, 76, 83, 88, 88, 89, 89, 92, 95, 97, 101, 108, 110, "…", 1123, 1125, 1125, 1142, 1143, 1167], "ζ = 1/4*": [37, 43, 60, 68, 72, 78, 80, 84, 86, 89, 89, 90, 94, 96, 98, "…", 1121, 1126, 1132, 1141, 1171], "ζ = 1/2": [62, 66, 66, 69, 71, 76, 81, 84, 85, 90, 90, 92, 96, 98, 99, "…", 1115, 1119, 1127, 1140, 1172]}, "(0, 0, ζ)": {"ζ = 0": [0, 0, 0, 71, 74, 74, 76, 83, 88, 88, 89, 89, 95, 95, 97, 101, 108, 108, 110, 123, 123, "…", 1104, 1104, 1123, 1125, 1125, 1142, 1181], "ζ = 1/2*": [48, 48, 65, 71, 71, 76, 76, 81, 81, 81, 86, 91, 94, 99, 99, 100, 102, 102, 105, 118, 118, "…", 1104, 1104, 1121, 1129, 1133, 1133, 1176], "ζ = 1": [61, 61, 72, 74, 74, 75, 77, 77, 81, 81, 84, 87, 94, 94, 95, 95, 97, 97, 106, 109, "…", 1108, 1121, 1121, 1122, 1122, 1130, 1164]}}, "density_of_states": {"bin_width_cm-1": 100, "percent_of_modes": [13, 15, 13, 14, 11, 6, 4, 5, 0, 0, 11, 7]}, "mean_frequency_cm-1": 454, "mean_frequency_by_element_cm-1": {"Rb": 91, "Sc": 297, "Si": 603, "O": 502, "F": 258}, "debye_temperature_of_the_mean_frequency_K": 871, "widest_gap_cm-1": 209, "branch_groups": [{"branches": 78, "range_cm-1": [0, 576], "kinetic_energy_percent": {"O": 55, "Rb": 15, "Si": 15}}, {"branches": 2, "range_cm-1": [594, 635], "kinetic_energy_percent": {"Si": 57, "O": 42}}, {"branches": 8, "range_cm-1": [653, 791], "kinetic_energy_percent": {"Si": 77, "O": 22}}, {"branches": 10, "range_cm-1": [1000, 1042], "kinetic_energy_percent": {"O": 71, "Si": 29}}, {"branches": 9, "range_cm-1": [1050, 1143], "kinetic_energy_percent": {"O": 77, "Si": 22}}, {"branches": 1, "range_cm-1": [1164, 1181], "kinetic_energy_percent": {"O": 68, "Si": 31}}], "zero_point_energy_meV_per_atom": 84.5, "vibrational_free_energy_meV_per_atom": {"50 K": 84, "100 K": 82, "200 K": 73, "298 K": 56, "600 K": -27, "1000 K": -189}, "vibrational_entropy_J_per_K_mol_atoms": {"50 K": 1.8, "100 K": 5.6, "200 K": 13.0, "298 K": 19.1, "600 K": 32.9, "1000 K": 44.5}, "isochoric_heat_capacity_J_per_K_mol_atoms": {"50 K": 3.6, "100 K": 7.8, "200 K": 13.6, "298 K": 17.0, "600 K": 21.8, "1000 K": 23.7}, "isochoric_specific_heat_at_298_K_J_per_g_K": 0.604, "mean_on_site_force_constant_N_per_m": {"Rb": 47, "Sc": 275, "Si": 768, "O": 356, "F": 98}, "rms_displacement_along_one_axis_at_298_K_Å": {"Rb": 0.112, "Sc": 0.07, "Si": 0.072, "O": 0.109, "F": 0.124}, "rms_displacement_along_one_axis_at_0_K_Å": {"Rb": 0.048, "Sc": 0.04, "Si": 0.041, "O": 0.062, "F": 0.069}, "rms_displacement_by_axis_at_298_K_Å": {"Rb": {"c": 0.108, "perpendicular to c": 0.114}, "Sc": {"c": 0.069, "perpendicular to c": 0.07}, "Si": {"c": 0.074, "perpendicular to c": 0.07}, "O": {"c": 0.112, "perpendicular to c": 0.107}, "F": {"c": 0.072, "perpendicular to c": 0.143}}}, "ground_state": {"method": "r²SCAN", "program": "dft", "energy_above_hull_meV_per_atom": 0, "magnetic_order": "none"}, "notes_on_the_results": {"notes": ["The zone's boundary is listed only where a wave doubles the cell. The softest mode there has 50% of its kinetic energy on Rb, 34% on O and 11% on Si, and moves the atoms mostly perpendicular to c. O moves furthest."]}, "run_times": {"this_property": ["r²SCAN single point (36 atoms, 24 k-points): 21 s on 4 vCPUs (AMD EPYC).", "r²SCAN single point, 134 runs: from 9 s (36 atoms, 24 k-points) to 59 s (72 atoms, 12 k-points) on 16 vCPUs, summing to 48 min.", "r²SCAN DFPT permittivity and Born charges with their ground state (36 atoms, 3×3×3 k-mesh, further k-points of its own for the field's response): 22 s on 16 vCPUs (AMD EPYC).", "phonopy, phonon spectrum and thermal properties from given force constants (36 atoms): 17 s on 4 vCPUs (AMD EPYC).", "phonopy, phonon density of states from given force constants (36 atoms): 8 s on 4 vCPUs (AMD EPYC).", "phonopy, phonon dispersion from given force constants (36 atoms): 3 s on 4 vCPUs (AMD EPYC).", "Together these used 13 vCPU-hours."]}}